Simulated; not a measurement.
{"formula": "Tl3Pu2VSe6", "space_group": "C2/m", "property": "relaxed structure and formation energy", "method": {"name": "r²SCAN+rVV10", "program": "dft", "known_error": "On compounds of Pa to Cm in our tests, with or without rVV10, it missed over 50 measured formation enthalpies by 0.07 to 0.08 eV per atom and 147 volumes by 2.2% on average."}, "notes": ["A learned potential took the relaxation's first steps, and DFT finished it. No distortion of lower symmetry was looked for, except any that an order of spins or orbitals brings, so the crystal may be unstable against one.", "The values with spin–orbit coupling rest on a further run, with no atom moved and the spins started along c. All the others leave it out. With Pa to Cm we haven't tested the coupling's effect on the formation energy against measurement, and it can differ much between functionals and between programs.", "The hull is built from a list of measured and predicted phases of these elements, in the same method. Most of those were relaxed by a learned potential and then loosely by DFT, which in a few left the potential's cell as it was.", "In our tests the cohesive energies of 22 transition metals missed by 0.4 eV per atom on average, and a compound carries its elements' errors in proportion.", "In our tests the cohesive energies of Th to Cm missed by up to 1 eV per atom.", "Without spin–orbit coupling, which lowers free atoms of Tl, Pb, Bi and Po, the cohesive energy is too high.", "The density takes Pu's mass number as 244.", "A label such as Tl1 counts that element's sites, in the structure's order.", "Our list of phases has no other structure of this formula, so none was compared.", "A partly filled 5f shell has several states in r²SCAN, and a calculation can end in one that is up to 0.1 eV per atom above the lowest, with another gap and another ranking of the magnetic orders.", "The moments on plutonium are the spins alone, without the orbital moment, which opposes the spin and is usually as large or larger. The real moments on plutonium, and their order, may be quite different, or they may vanish. With five 5f electrons plutonium's real moment is about 1 μB at most, and with six it is zero, so a larger spin here doesn't mean a larger real moment.", "Plutonium has no stable isotope, so this crystal is radioactive.", "Without a U, r²SCAN+rVV10 can turn an insulating sulfide or selenide with moments into a metal, as r²SCAN did GaV₄S₈ in our tests, though most such metals had no gap in HSE06 either.", "r²SCAN+rVV10 can give a metal moments that are too large, or that the real one lacks, and can choose the wrong order."], "caution": "Some of these results are doubtful; see the notes after them.", "structure": {"cell": {"a": 7.126, "b": 12.085, "c": 7.979, "beta": 106.49}, "sites": [["Tl", "2a", 0, 0, 0], ["Tl", "4g", 0, 0.3272, 0], ["Pu", "4h", 0, 0.1659, 0.5], ["V", "2d", 0, 0.5, 0.5], ["Se", "4i", 0.2587, 0, 0.7079], ["Se", "8j", 0.222, 0.3433, 0.6983]], "relaxed_in": "r²SCAN+rVV10", "before_relaxation": {"source": "a calculated one from the Alexandria database", "space_group": "C2/m", "cell": {"a": 7.053, "b": 12.174, "c": 8.1, "beta": 106.82}, "sites": [["Tl", "2a", 0, 0, 0], ["Tl", "4g", 0, 0.3264, 0], ["Pu", "4h", 0, 0.1658, 0.5], ["V", "2d", 0, 0.5, 0.5], ["Se", "4i", 0.2568, 0, 0.7028], ["Se", "8j", 0.2201, 0.3451, 0.6954]]}}, "values": {"formation_energy_eV_per_atom": -1.168, "energy_above_hull_meV_per_atom": 28, "cohesive_energy_eV_per_atom": 4.14, "band_gap_eV": 0.0, "states_at_fermi_level_per_eV_per_atom": 0.27, "unenhanced_sommerfeld_coefficient_mJ_per_K2_per_mol_of_atoms": 0.65, "density_g_per_cm3": 8.2, "volume_Å3_per_atom": 27.46, "magnetic_order": "ferromagnetic", "kind_of_order_is_decided_in_this_method": false, "net_moment_μB_per_formula_unit": 12.0, "formation_energy_with_spin_orbit_eV_per_atom": -1.129, "band_gap_with_spin_orbit_eV": 0.0, "states_at_fermi_level_with_spin_orbit_per_eV_per_atom": 0.33, "dimensions_of_bonding": 3, "is_polar": false, "nearest_neighbours_Å": {"V–Se": 2.68, "Pu–Se": 2.86, "Tl–Se": 3.24}, "neighbours": {"Tl1": "6 Se (4 at 3.26 and 2 at 3.36 Å) [TlSe₆ octahedron, angles 71 to 109°]", "Tl2": "6 Se (4 at 3.24 and 2 at 3.36 Å) [TlSe₆ octahedron, angles 72 to 105°]", "Pu": "6 Se (2 at 2.86, 2 at 2.87 and 2 at 2.90 Å) [PuSe₆ octahedron, angles 82 to 95°]", "V": "6 Se (4 at 2.68 and 2 at 2.71 Å) [VSe₆ octahedron]", "Se1": "1 V at 2.71 Å, 2 Pu at 2.90 Å and 3 Tl (2 at 3.24 and 1 at 3.36 Å)", "Se2": "1 V at 2.68 Å, 2 Pu at 2.86 and 2.87 Å and 3 Tl (1 at 3.24, 1 at 3.26 and 1 at 3.36 Å)"}, "shortest_distances_of_other_pairs_Å": {"Tl–Tl": 3.95}, "lowest_mixture_of_other_formulas": [{"formula": "TlPuSe2", "space_group": "R-3m", "share_of_atoms": 0.556, "formation_energy_eV_per_atom": -1.394, "structure_is_from": "Alexandria"}, {"formula": "Tl4PuSe4", "space_group": "C2/m", "share_of_atoms": 0.25, "formation_energy_eV_per_atom": -0.864, "structure_is_from": "Alexandria"}, {"formula": "V3Se4", "space_group": "C2/m", "share_of_atoms": 0.194, "formation_energy_eV_per_atom": -1.055, "structure_is_from": "the Materials Project"}], "energy_above_that_mixture_meV_per_atom": 28}, "notes_on_the_results": {"notes": ["The states at the Fermi level are averaged over about 0.1 eV. Its bands overlap so little that this average may be what gives it most of them, so they and the Sommerfeld coefficient are only rough.", "Through its 6 Se, each Tl shares edges with 6 Tl, 4 Pu and 2 V, and corners with 4 Pu and 2 V. Through its 6 Se, Pu shares edges with 6 Tl, 3 Pu and 3 V, and corners with 6 Tl. Through its 6 Se, V shares edges with 6 Tl and 6 Pu, and corners with 6 Tl.", "The formation energy is relative to hcp Tl, distorted δ-Pu (not its usual form, antiferromagnetic in r²SCAN+rVV10, unlike the real metal), bcc V and trigonal Se.", "The magnetic order is undecided, since the lowest states are too close to rank with confidence.", "It has no gap, as the valence and conduction bands overlap, by at least 0.03 eV. r²SCAN puts the filled 5f levels of plutonium too high and the empty ones too low, which can close a gap, and then makes its magnetic order unreliable.", "With spin–orbit coupling any gap is at most 0.02 eV."]}, "run_times": {"relaxation_and_ground_state": ["The learned potential PET-OMat, first guess at the structure, which DFT may not use (12 atoms): 8 s on 4 vCPUs (AMD EPYC).", "r²SCAN+rVV10 single point (12 atoms, 30 k-points, spin-polarised): 3.0 min on 4 vCPUs (Intel Xeon).", "r²SCAN+rVV10 single point, 16 runs (spin-polarised, light settings): from 61 s (12 atoms, 160 k-points) to 23 min (24 atoms, 96 k-points) on 16 vCPUs (Intel Xeon), summing to 72 min.", "r²SCAN+rVV10 single point, 2 runs (24 atoms, 90 k-points, spin-polarised, light settings): 8.0 to 16 min each on 32 vCPUs (Intel Xeon).", "r²SCAN+rVV10 relaxation, 4 runs (spin-polarised): from 4.7 min (12 atoms, 108 k-points, 4 steps) to 6.8 min (12 atoms, 294 k-points, 2 steps) on 16 vCPUs (Intel Xeon), summing to 24 min.", "r²SCAN+rVV10 single point with band energies, 4 runs (12 atoms, 294 k-points, spin-polarised): from 2.7 min (bands at 11 k-points) to 3.2 min (bands at 22 k-points) on 16 vCPUs (Intel Xeon), summing to 12 min.", "r²SCAN+rVV10 single point with density of states (12 atoms, 63 k-points, 504-point k-mesh for the density of states, spin-polarised): 90 s on 16 vCPUs (Intel Xeon).", "r²SCAN+rVV10+SOC single point with density of states (12 atoms, 63 k-points, 504-point k-mesh for the density of states): 13 min on 16 vCPUs (Intel Xeon).", "r²SCAN+rVV10+SOC single point with band energies (12 atoms, 63 k-points, bands at 19 k-points): 5.1 min on 16 vCPUs (Intel Xeon).", "Together these used 47 vCPU-hours."]}}